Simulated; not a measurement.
{"formula": "MnRhGe", "space_group": "Pnma", "property": "relaxed structure and formation energy", "method": {"name": "r²SCAN", "program": "dft", "known_error": "On magnetic metals in our tests, it missed measured formation enthalpies by 0.08 eV per atom and volumes by 2% on average. Its competing phases and elements may have used any of our builds. Put on one zero, their energies agreed within 0.13 meV per atom in nine of ten, but about one magnetic run in fifty ended in another state."}, "notes": ["The hull is built from a list of measured and predicted phases of these elements, in the same method. Most of those were relaxed by a learned potential and then loosely by DFT, which in a few left the potential's cell as it was.", "In our tests the cohesive energies of 22 transition metals missed by 0.4 eV per atom on average, and a compound carries its elements' errors in proportion.", "The states at the Fermi level are averaged over about 0.1 eV.", "The formation energy is relative to antiferromagnetic δ-Mn (lower in r²SCAN than its usual form), fcc Rh and diamond Ge.", "r²SCAN can give a metal moments that are too large, or that the real one lacks, and can choose the wrong order.", "r²SCAN's large moments on Mn made several metals' volumes over 5% too large in our tests."], "caution": "Some of these results are doubtful; see the notes after them.", "structure": {"cell": {"a": 6.179, "b": 3.915, "c": 7.385}, "sites": [["Mn", "4c", 0.0306, 0.25, 0.186], ["Rh", "4c", 0.161, 0.25, 0.5636], ["Ge", "4c", 0.2669, 0.25, 0.8788]], "relaxed_in": "r²SCAN", "before_relaxation": {"source": "a calculated one from the Alexandria database", "space_group": "Pnma", "cell": {"a": 5.338, "b": 4.08, "c": 7.776}, "sites": [["Mn", "4c", 0.047, 0.25, 0.2267], ["Rh", "4c", 0.1917, 0.25, 0.5658], ["Ge", "4c", 0.2107, 0.25, 0.8921]]}}, "values": {"formation_energy_eV_per_atom": -0.508, "energy_above_hull_meV_per_atom": 23, "cohesive_energy_eV_per_atom": 4.69, "band_gap_eV": 0.0, "states_at_fermi_level_per_eV_per_atom": 0.26, "unenhanced_sommerfeld_coefficient_mJ_per_K2_per_mol_of_atoms": 0.62, "density_g_per_cm3": 8.57, "volume_Å3_per_atom": 14.89, "magnetic_order": "ferromagnetic", "kind_of_order_is_decided_in_this_method": true, "net_moment_μB_per_formula_unit": 3.92, "dimensions_of_bonding": 3, "is_polar": false, "nearest_neighbours_Å": {"Rh–Ge": 2.42, "Mn–Ge": 2.7}, "neighbours": {"Mn": "5 Ge (1 at 2.70, 2 at 2.72 and 2 at 2.73 Å), 6 Rh at 2.88 to 2.94 Å and 2 Mn at 3.23 Å", "Rh": "4 Ge (1 at 2.42, 2 at 2.43 and 1 at 2.47 Å), 6 Mn at 2.88 to 2.94 Å and 2 Rh at 2.95 Å [distorted cuboctahedron]", "Ge": "4 Rh (1 at 2.42, 2 at 2.43 and 1 at 2.47 Å) and 5 Mn (1 at 2.70, 2 at 2.72 and 2 at 2.73 Å)"}, "shortest_distances_of_other_pairs_Å": {"Ge–Ge": 3.63}, "lowest_mixture_of_other_formulas": [{"formula": "Rh2MnGe", "space_group": "Fm-3m", "share_of_atoms": 0.5, "formation_energy_eV_per_atom": -0.586, "structure_is_from": "the Materials Project"}, {"formula": "Mn5Ge3", "space_group": "P6_3/mcm", "share_of_atoms": 0.333, "formation_energy_eV_per_atom": -0.193, "structure_is_from": "the Materials Project"}, {"formula": "RhGe", "space_group": "Pnma", "share_of_atoms": 0.167, "formation_energy_eV_per_atom": -0.558, "structure_is_from": "the Materials Project"}], "energy_above_that_mixture_meV_per_atom": -58}, "measured": ["Measured on MnGeRh (Ima2): volume 14.71 Å³/atom (diffraction)."], "notes_on_the_results": {"notes": ["DFT reaches this structure both by itself and after a learned potential has taken the relaxation's first steps. No distortion of lower symmetry was looked for, except any that an order of spins or orbitals brings, so the crystal may be unstable against one.", "The crystal's relaxation moved far from the starting structure.", "The crystal lies 23 meV per atom above another structure of this formula, a measured one (COD 1535989) in space group Ima2. That structure has a formation energy of −0.531 eV per atom and 14.7 Å³ per atom, and is listed with 18 atoms in its primitive cell. On its own mesh of k-points, that structure's gap is zero in r²SCAN.", "The relaxed crystal is itself among the listed phases, one built by analogy.", "Its electrons could fill whole bands, but these overlap the next by at least 0.96 eV."]}, "run_times": {"relaxation_and_ground_state": ["The learned potential PET-OMat, first guess at the structure, which DFT may not use (12 atoms): 14 s on 4 vCPUs (AMD EPYC).", "r²SCAN single point, 12 runs (12 atoms, spin-polarised): from 10 s to 67 s (both of those: 210 k-points, light settings) on 4 vCPUs, summing to 6.6 min.", "r²SCAN single point, 14 runs (spin-polarised): from 9 s (24 atoms, 96 k-points, light settings) to 54 s (24 atoms, 240 k-points) on 16 vCPUs, summing to 5.0 min.", "r²SCAN relaxation, 5 runs (spin-polarised): from 10 s (12 atoms, 90 k-points, 4 steps) to 43 s (12 atoms, 224 k-points, 6 steps) on 16 vCPUs, summing to 2.3 min.", "r²SCAN single point with band energies (12 atoms, 480 k-points, bands at 212 k-points, spin-polarised): 19 s on 16 vCPUs (AMD EPYC).", "Together these used 2.5 vCPU-hours."]}}